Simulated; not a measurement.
{"formula": "ScMg4Zr", "space_group": "Pmmm", "property": "Bader charges", "method": {"name": "r²SCAN, with Bader's analysis of the density", "program": "our DFT code", "known_error": "In our tests on over 100 crystals, our DFT code's and VASP's mean charges of an element differed by 0.01 e in the median, and by about 0.3 e at most, in perchlorates, where our DFT code's match a calculation with all the electrons."}, "notes": ["A Bader charge is not an oxidation state: in a salt it's usually smaller, and in an alloy it also counts how the atoms share the space.", "Our own script averages the atoms' charges, and gives any maximum of the density on a bond between two like atoms of a non-metal or metalloid to those atoms.", "Electrons between the atoms, as in an electride, count as an atom's unless the density has a maximum there."], "caution": "Some of these results are doubtful; see the notes after them.", "values": {"mean_charges_e": {"Sc": -0.26, "Mg": null, "Zr": -2.79}, "mean_basin_volumes_Å3": {"Sc": 28.5, "Mg": 12.8, "Zr": 52.7}, "electrons_outside_the_atoms_per_formula_unit": null}, "structure": {"cell": {"a": 3.129, "b": 5.02, "c": 8.7}, "sites": [["Sc", "1a", 0, 0, 0], ["Mg", "2s", 0.5, 0, 0.335], ["Mg", "2t", 0.5, 0.5, 0.1679], ["Zr", "1g", 0, 0.5, 0.5]], "relaxed_in": "r²SCAN", "starting_structure": "a calculated one from the Alexandria database"}, "ground_state": {"method": "r²SCAN", "program": "our DFT code", "energy_above_hull_meV_per_atom": 80, "magnetic_order": "ferromagnetic", "kind_of_order_is_decided_in_this_method": false}, "notes_on_the_results": {"notes": ["The density has maxima away from the nuclei, whose 0.42 electrons per formula unit belong to no atom.", "Some are so faint that a small change of the density could remove them. Mg has +0.87 e with them and about +0.76 without, so its charge is not settled.", "The basins leave out 3% of the cell, where the density is under 0.001 electrons per bohr³ or belongs to no atom.", "The remaining notes are on the crystal's structure and ground state.", "The magnetic order is undecided, since the lowest states are too close to rank with confidence. DFT often gives a metal weak moments that the real one lacks, so this one's may not be real."]}, "run_times": {"this_property": ["Our DFT code, r²SCAN single point with Bader charges (6 atoms, 616 k-points, spin-polarised): 87 s on 4 vCPUs (AMD EPYC)."]}}